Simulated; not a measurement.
{"formula": "Cs6Au2H3Cl", "space_group": "C2/m", "property": "band gap", "method": {"name": "HSE06, without phonons or spin–orbit coupling, but for the values that name the coupling", "program": "dft", "known_error": "In our tests on 150 semiconductors to which it gave 1 to 4 eV, HSE06 missed the measured gap by 0.3 eV on average, and was up to about 1 eV too narrow in ionic ones."}, "notes": ["The change that spin–orbit coupling makes to the gap is from HSE06 made self-consistent with it.", "Coordinates of k are in the reciprocal axes of the conventional cell."], "caution": "The crystal's structure or ground state is in some doubt; see the notes after the results.", "structure": {"cell": {"a": 20.664, "b": 4.806, "c": 9.163, "beta": 112.44}, "sites": [["Cs", "4i", 0.1535, 0, 0.1781], ["Cs", "4i", 0.1785, 0, 0.6336], ["Cs", "4i", 0.5094, 0, 0.7724], ["Au", "4i", 0.2934, 0, 0.0466], ["H", "2a", 0, 0, 0], ["H", "4i", 0.336, 0, 0.6028], ["Cl", "2c", 0, 0, 0.5]], "relaxed_in": "r²SCAN+rVV10", "starting_structure": "a calculated one from the Alexandria database"}, "values": {"band_gap_eV": 1.68, "gap_type": "indirect", "valence_top_at": "zone-boundary point k = (1, 0, 0)", "conduction_bottom_at": "Γ", "least_direct_gap_eV": 1.84, "least_direct_gap_at": "Γ", "band_gap_with_spin_orbit_eV": 1.69, "least_direct_gap_with_spin_orbit_eV": 1.85}, "ground_state": {"method": "r²SCAN+rVV10", "program": "dft", "energy_above_hull_meV_per_atom": 26, "band_gap_eV": 1.51, "band_gap_with_spin_orbit_eV": 1.51, "magnetic_order": "none"}, "notes_on_the_results": {"notes": ["The remaining notes are on the crystal's structure and ground state.", "The crystal's relaxation moved far from the starting structure."]}, "run_times": {"this_property": ["HSE06 single point with band energies, 2 runs (12 atoms): 14 s (10 k-points, bands at 1 k-point) and 31 s (36 k-points, bands at 4 k-points) on 16 vCPUs (Intel Xeon).", "HSE06+SOC single point with band energies (12 atoms, 10 k-points, bands at 1 k-point): 60 s on 16 vCPUs (Intel Xeon).", "Together these used 28 vCPU-minutes."]}}